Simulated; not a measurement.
{"formula": "C20H12Ag2O4", "space_group": "C2/c", "property": "band gap", "method": {"name": "HSE06, without phonons or spin–orbit coupling, but for the values that name the coupling", "program": "dft", "known_error": "In our tests on 80 compounds of Cu or Ag, HSE06 missed the measured gap by 0.35 eV on average, and was usually too narrow."}, "notes": ["HSE06's band edges were sought on its k-mesh, at points where the ground state's bands lie at or near their edges, and where its own levels pointed to a narrower gap. So a place that symmetry doesn't fix is usually taken from those bands, and is only rough.", "Coordinates of k are in the reciprocal axes of the conventional cell."], "structure": {"cell": {"a": 16.413, "b": 11.149, "c": 9.262, "beta": 113.12}, "sites": [["Ag", "8f", 0.0132, 0.1447, 0.407], ["H", "8f", 0.1055, 0.4723, 0.9745], ["H", "8f", 0.1354, 0.3714, 0.1798], ["H", "8f", 0.1546, 0.0899, 0.8778], ["H", "8f", 0.1686, 0.4019, 0.6385], ["H", "8f", 0.2274, 0.5025, 0.9006], ["H", "8f", 0.2615, 0.2847, 0.3984], ["C", "4e", 0, 0.381, 0.25], ["C", "4e", 0, 0.5151, 0.25], ["C", "4e", 0, 0.7648, 0.25], ["C", "4e", 0, 0.8988, 0.25], ["C", "8f", 0.0591, 0.4221, 0.8775], ["C", "8f", 0.0621, 0.2971, 0.8788], ["C", "8f", 0.1329, 0.2365, 0.0119], ["C", "8f", 0.1653, 0.2896, 0.1611], ["C", "8f", 0.1737, 0.1306, 0.9926], ["C", "8f", 0.236, 0.24, 0.2854], ["C", "8f", 0.2253, 0.366, 0.7351], ["C", "8f", 0.2423, 0.0791, 0.1183], ["O", "8f", 0.0197, 0.0488, 0.6472], ["O", "8f", 0.0462, 0.3296, 0.3778]], "relaxed_in": "r²SCAN+rVV10", "starting_structure": "a measured one from the Crystallography Open Database"}, "values": {"band_gap_eV": 3.72, "gap_type": "indirect, but nearly direct", "valence_top_at": "zone-boundary point k = (1, 0, 0)", "conduction_bottom_at": "near k = (0, 0.13, 0)", "least_direct_gap_eV": 3.75, "least_direct_gap_at": "zone-boundary point k = (1, 0, 0)", "band_gap_with_spin_orbit_eV": 3.7}, "ground_state": {"method": "r²SCAN+rVV10", "program": "dft", "energy_above_hull_meV_per_atom": 230, "band_gap_eV": 2.65, "magnetic_order": "none"}, "notes_on_the_results": {"notes": ["The gap with spin–orbit coupling is HSE06's, less the 0.02 eV that the coupling takes from the gap in r²SCAN on this structure.", "The remaining notes are on the crystal's structure and ground state.", "Its volume ends 6% smaller than in the measured structure from which it began. The calculation leaves out thermal and zero-point expansion."]}, "run_times": {"this_property": ["HSE06 single point with band energies (76 atoms, 12 k-points, bands at 5 k-points): 39 s on 32 vCPUs (AMD EPYC).", "r²SCAN single point, 2 runs (76 atoms): 9 s (12 k-points) and 21 s (60 k-points) on 16 vCPUs (AMD EPYC).", "r²SCAN single point with band energies, 3 runs (76 atoms, 12 k-points): from 12 s (bands at 9 k-points) to 33 s (bands at 58 k-points) on 16 vCPUs (AMD EPYC), summing to 65 s.", "r²SCAN+SOC single point with band energies (76 atoms, 12 k-points, with a search for the band edges over many further k-points): 39 s on 16 vCPUs (AMD EPYC).", "Together these used 57 vCPU-minutes.", "Of these, the runs added for a study of the band edges with spin–orbit coupling (methods run: r²SCAN, r²SCAN+SOC) used 36 vCPU-minutes.", "A calculation may also rest on runs that weren't added for it."]}}